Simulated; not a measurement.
{"material": "amorphous SiO₂/largely crystalline HfO₂ with an oxide layer of 75% Ge and 25% Th", "family": "dipole layers between amorphous silica and largely crystalline hafnia", "design": {"dopant": "Ge", "codopant": "Th", "share": 25}, "added_cations_1e14_per_cm2": {"Ge": 5.44, "Th": 1.81}, "method": "Learned potentials made this structure. NEP89 quenched the two films, and PET-MAD relaxed them, and then, with every mass set to 25 u, melted the middle of the stack at 5000 K, held it at 3200 K for 4.5 ps, cooled it to 1400 K in 9 ps and then to 100 K, and relaxed it. r²SCAN at 500 eV (PAW, Γ point, dipole correction) then relaxed it for up to 12 steps, towards 0.12 eV/Å. Atoms tagged 0 stayed where the potentials put them, and those tagged 2 moved as one body. The undoped stacks' and crystalline oxides' values were calculated beforehand in the DFT code, with the same PAW files. A threshold shift is the vacuum step of a blank, which is the same stack with a layer of HfO₂, less this stack's.", "check_against_measurements": "This method missed its check: for six elements, differences between mean shifts were 0.32 V off, where 0.25 was allowed and predicting no change gives 0.44. That supports a large change's direction, and not its size. The other quantities are unchecked. No measured shift was compared for Ge. No measured shift was compared for Th.", "limits": "There is no silicon channel, gate metal or fixed charge, and the layer was put at the interface by hand. The potentials have no explicit long-range electrostatics. PET-MAD's energies favour large dipoles more than r²SCAN's do, so it probably exaggerates differences between layers. The slab's free faces can set its gap. The melt's height is fixed by an assumed volume for each oxide, which the added thickness mostly repeats.", "note": "This is one small glass. Its step scatters from glass to glass by 0.6 to 1.2 V, depending on the layer, so only the mean of many is a prediction. A state's shares are as the DFT code divides it among the atoms, and another division would give other shares.", "zero_of_the_shifts": "The blank only adds HfO₂ to HfO₂, which should shift nothing, yet its vacuum step lies 0.26 ± 0.05 V from that of the stack with no layer, for an unknown cause. So the zero of these shifts is unsure by about that much, and those from the blank were mostly more negative than the measured ones. This layer's mean shift is negative from the blank and positive from the stack with no layer, so the calculation doesn't show which way it moves a threshold.", "threshold_shift_of_all_cells_V": {"mean": -0.106, "standard_error": 0.07, "cells": 124, "mean_from_the_stack_with_no_layer": 0.166}, "r2SCAN": {"vacuum_step_hafnia_less_silica_eV": 0.313, "slab_gap_eV": 2.825, "highest_filled_state_shares": {"O": 0.95, "Si": 0.0, "Hf": 0.05, "Ge": 0.0, "Th": 0.0}, "lowest_empty_state_shares": {"O": 0.58, "Si": 0.05, "Hf": 0.07, "Ge": 0.24, "Th": 0.06}, "threshold_shift_V": -1.806, "largest_force_left_eV_per_angstrom": 0.111, "dopants": {"Ge": {"effective_coordination_number": 4.09, "oxygen_bond_angstrom": 1.769, "share_of_its_oxygens_on_Si": 0.41, "share_of_its_oxygens_on_Hf": 0.41}, "Th": {"effective_coordination_number": 5.67, "oxygen_bond_angstrom": 2.33, "share_of_its_oxygens_on_Si": 0.64, "share_of_its_oxygens_on_Hf": 0.36}}, "Si_O_Si_bridges": 39, "oxygens_on_one_Si": 18, "O_O_bonds": 0}, "HSE06_on_that_structure": {"vacuum_step_hafnia_less_silica_eV": 0.313, "slab_gap_eV": 3.885}, "structure_from_the_learned_potentials": {"cell_angstrom": [10.5, 10.5, 29.0], "elements": "O Si Si O O Si Si O O Si O O Si O O O O O Si O O O O O O O O O Si O O Si O O O Si Si O O O Si O O O Si O O Si O O Si Si Si O Si O O O O Si O O Si Si Si O Si Si O O O O Hf Hf O Hf Hf O O O Hf Hf O O O O O O O O O O Hf O O O Hf Hf Hf O O O O O O Hf O Hf O O O O O O O O O Hf Hf Hf O O O Hf O O O Hf O O Hf Hf Hf O O Hf O O Hf O O Hf O Hf O Ge O O Ge Ge O O Th O O O Ge O Ge O O Ge O O O O Th O", "tags": "100010111110100100110000101010101110111100001000010111000110101000100110121112112212122212122221121221112221121211222221211111121211212222111122111111111111111111111111", "positions_angstrom": [[10.127, 0.12, 9.807], [2.773, 7.508, 6.005], [5.548, 6.995, 6.809], [3.584, 1.217, 7.75], [2.846, 2.14, 12.875], [3.217, 6.475, 8.515], [9.674, 5.607, 10.48], [2.673, 1.109, 10.322], [4.81, 10.258, 9.576], [4.792, 9.482, 11.006], [8.484, 2.462, 9.033], [2.497, 7.604, 7.605], [3.902, 4.095, 16.369], [8.548, 8.969, 5.847], [0.393, 4.509, 6.584], [5.116, 8.071, 15.013], [6.854, 7.806, 7.321], [10.115, 5.268, 8.947], [3.959, 1.115, 9.293], [3.445, 8.614, 11.023], [9.142, 8.653, 8.417], [6.147, 5.694, 6.048], [2.276, 0.732, 5.618], [8.913, 0.657, 7.384], [0.413, 5.876, 11.467], [10.33, 0.14, 5.24], [1.396, 0.107, 12.32], [8.212, 4.478, 7.291], [8.841, 3.777, 15.213], [4.796, 1.503, 5.468], [9.328, 4.09, 11.092], [2.027, 4.667, 6.537], [2.671, 6.557, 10.04], [8.736, 9.391, 11.674], [4.801, 2.39, 9.773], [0.05, 9.358, 8.838], [5.521, 3.802, 9.594], [7.855, 4.987, 14.835], [4.315, 0.119, 12.132], [1.588, 7.884, 12.495], [6.69, 4.342, 6.748], [7.545, 0.778, 5.124], [4.416, 7.71, 5.853], [2.776, 3.269, 6.128], [8.791, 0.181, 10.723], [5.593, 3.934, 7.89], [2.401, 5.958, 5.57], [9.656, 5.201, 7.399], [9.346, 6.672, 6.788], [8.628, 1.628, 11.485], [8.824, 0.057, 5.852], [2.827, 0.816, 11.917], [2.045, 7.818, 10.856], [0.915, 8.447, 9.883], [1.202, 10.078, 5.945], [2.55, 5.073, 8.026], [4.798, 6.534, 8.169], [8.454, 6.713, 10.497], [4.78, 4.884, 10.611], [6.364, 1.635, 5.881], [6.896, 3.698, 10.459], [6.475, 1.238, 7.463], [8.313, 2.953, 10.568], [3.366, 1.736, 6.235], [7.773, 1.135, 8.446], [0.888, 9.844, 7.536], [4.621, 4.902, 12.262], [8.456, 7.984, 7.113], [6.737, 3.186, 5.636], [0.987, 2.328, 18.703], [7.511, 0.148, 9.69], [1.851, 8.677, 5.352], [4.647, 3.598, 19.562], [4.616, 2.13, 23.45], [4.004, 10.243, 17.063], [0.146, 0.927, 17.67], [3.26, 6.704, 18.073], [2.864, 0.982, 23.874], [1.933, 7.153, 19.45], [5.172, 1.391, 14.937], [2.862, 10.047, 22.347], [6.368, 10.046, 22.345], [9.88, 4.398, 20.157], [4.615, 3.383, 21.869], [9.964, 7.224, 16.563], [6.367, 8.673, 23.815], [9.866, 8.672, 23.826], [8.126, 8.635, 21.864], [6.458, 4.582, 20.253], [2.863, 6.234, 23.876], [6.342, 10.254, 20.134], [4.615, 0.658, 22.06], [9.863, 4.792, 22.351], [8.115, 5.911, 22.056], [6.366, 0.981, 23.873], [2.876, 9.844, 20.23], [8.012, 10.065, 19.047], [4.615, 7.38, 23.447], [5.897, 8.725, 16.802], [1.107, 8.634, 21.864], [8.118, 3.385, 21.867], [6.36, 2.781, 18.459], [3.644, 5.71, 16.194], [8.106, 2.452, 15.796], [1.114, 0.662, 22.058], [2.862, 4.794, 22.354], [4.614, 5.908, 22.061], [1.171, 4.113, 19.358], [2.888, 4.519, 20.232], [6.367, 3.422, 23.822], [8.787, 1.546, 18.76], [8.117, 0.661, 22.055], [1.363, 5.409, 17.712], [1.368, 9.86, 18.072], [1.114, 3.383, 21.871], [2.861, 8.674, 23.815], [6.365, 6.233, 23.874], [8.117, 2.128, 23.449], [6.365, 4.795, 22.35], [8.085, 3.442, 19.56], [4.616, 8.633, 21.864], [6.507, 0.085, 17.47], [7.379, 8.213, 18.452], [6.764, 6.609, 14.632], [9.26, 9.935, 17.113], [9.829, 9.741, 20.001], [6.346, 6.609, 16.69], [8.117, 7.38, 23.446], [7.857, 7.224, 13.116], [9.861, 3.42, 23.825], [6.356, 2.022, 16.573], [1.196, 8.874, 19.83], [1.112, 7.382, 23.448], [4.678, 8.175, 18.355], [9.862, 6.229, 23.876], [9.865, 10.042, 22.349], [9.865, 0.977, 23.876], [1.113, 5.909, 22.06], [4.518, 10.353, 19.199], [8.114, 4.959, 18.304], [2.487, 7.965, 16.558], [6.718, 6.25, 18.595], [2.865, 3.423, 23.826], [1.114, 2.128, 23.453], [4.811, 5.583, 18.709], [1.125, 9.346, 13.483], [5.443, 3.757, 16.07], [3.044, 5.207, 12.633], [9.298, 8.694, 15.87], [4.23, 2.509, 14.037], [7.626, 8.462, 15.474], [2.523, 9.358, 14.547], [1.007, 4.268, 12.953], [5.282, 6.079, 13.217], [6.104, 8.566, 11.248], [5.142, 3.494, 12.892], [7.742, 7.94, 11.589], [1.296, 0.671, 16.028], [0.333, 5.72, 16.337], [9.904, 4.246, 16.373], [10.149, 9.159, 14.366], [2.402, 9.808, 16.457], [9.824, 3.443, 13.947], [1.119, 5.78, 14.723], [3.103, 3.468, 15.039], [4.154, 1.68, 19.465], [3.253, 7.06, 14.405], [3.429, 3.578, 17.796]]}, "structure_after_r2SCAN": {"cell_angstrom": [10.5, 10.5, 29.0], "elements": "O Si Si O O Si Si O O Si O O Si O O O O O Si O O O O O O O O O Si O O Si O O O Si Si O O O Si O O O Si O O Si O O Si Si Si O Si O O O O Si O O Si Si Si O Si Si O O O O Hf Hf O Hf Hf O O O Hf Hf O O O O O O O O O O Hf O O O Hf Hf Hf O O O O O O Hf O Hf O O O O O O O O O Hf Hf Hf O O O Hf O O O Hf O O Hf Hf Hf O O Hf O O Hf O O Hf O Hf O Ge O O Ge Ge O O Th O O O Ge O Ge O O Ge O O O O Th O", "tags": "100010111110100100110000101010101110111100001000010111000110101000100110121112112212122212122221121221112221121211222221211111121211212222111122111111111111111111111111", "positions_angstrom": [[10.121, 0.12, 9.796], [2.773, 7.508, 6.005], [5.548, 6.995, 6.809], [3.584, 1.217, 7.75], [2.806, 2.119, 12.722], [3.217, 6.475, 8.515], [9.666, 5.626, 10.464], [2.656, 1.071, 10.224], [4.793, 10.182, 9.518], [4.761, 9.413, 10.954], [8.473, 2.466, 9.028], [2.497, 7.604, 7.605], [3.819, 4.036, 16.148], [8.548, 8.969, 5.847], [0.393, 4.509, 6.584], [5.126, 8.015, 14.781], [6.854, 7.806, 7.321], [10.115, 5.268, 8.947], [3.985, 1.068, 9.272], [3.434, 8.516, 10.974], [9.142, 8.653, 8.417], [6.147, 5.694, 6.048], [2.276, 0.732, 5.618], [8.913, 0.657, 7.384], [0.424, 5.911, 11.405], [10.33, 0.14, 5.24], [1.34, 0.09, 12.19], [8.212, 4.478, 7.291], [8.817, 3.669, 15.005], [4.796, 1.503, 5.468], [9.321, 4.106, 11.065], [2.027, 4.667, 6.537], [2.634, 6.502, 10.014], [8.717, 9.374, 11.64], [4.857, 2.317, 9.764], [0.05, 9.358, 8.838], [5.522, 3.756, 9.569], [7.837, 4.884, 14.641], [4.256, 0.062, 12.047], [1.542, 7.881, 12.434], [6.69, 4.342, 6.748], [7.545, 0.778, 5.124], [4.416, 7.71, 5.853], [2.776, 3.269, 6.128], [8.784, 0.176, 10.715], [5.593, 3.934, 7.89], [2.401, 5.958, 5.57], [9.656, 5.201, 7.399], [9.346, 6.672, 6.788], [8.618, 1.626, 11.462], [8.824, 0.057, 5.852], [2.784, 0.774, 11.818], [1.996, 7.747, 10.831], [0.913, 8.426, 9.842], [1.202, 10.078, 5.945], [2.55, 5.073, 8.026], [4.798, 6.534, 8.169], [8.436, 6.714, 10.387], [4.737, 4.859, 10.492], [6.364, 1.635, 5.881], [6.888, 3.703, 10.448], [6.475, 1.238, 7.463], [8.308, 2.961, 10.566], [3.366, 1.736, 6.235], [7.773, 1.135, 8.446], [0.888, 9.844, 7.536], [4.587, 4.866, 12.139], [8.456, 7.984, 7.113], [6.737, 3.186, 5.636], [1.03, 2.214, 18.473], [7.506, 0.143, 9.676], [1.851, 8.677, 5.352], [4.703, 3.563, 19.305], [4.678, 2.097, 23.136], [4.023, 10.2, 16.835], [0.13, 0.918, 17.373], [3.292, 6.642, 17.857], [2.927, 0.948, 23.56], [1.958, 7.138, 19.183], [5.119, 1.268, 14.701], [2.925, 10.014, 22.032], [6.431, 10.013, 22.03], [9.929, 4.349, 19.847], [4.678, 3.35, 21.554], [9.936, 7.139, 16.372], [6.43, 8.64, 23.5], [9.928, 8.639, 23.512], [8.189, 8.602, 21.549], [6.524, 4.568, 19.949], [2.926, 6.201, 23.561], [6.398, 10.223, 19.866], [4.678, 0.625, 21.745], [9.926, 4.759, 22.036], [8.178, 5.878, 21.741], [6.429, 0.948, 23.559], [2.894, 9.84, 19.917], [8.06, 10.026, 18.794], [4.678, 7.347, 23.132], [5.894, 8.681, 16.562], [1.17, 8.601, 21.549], [8.18, 3.352, 21.552], [6.394, 2.8, 18.148], [3.624, 5.652, 15.964], [8.063, 2.346, 15.555], [1.177, 0.628, 21.743], [2.925, 4.76, 22.039], [4.677, 5.875, 21.746], [1.242, 3.988, 19.147], [2.962, 4.534, 19.94], [6.43, 3.389, 23.507], [8.79, 1.53, 18.452], [8.18, 0.628, 21.74], [1.348, 5.331, 17.512], [1.342, 9.823, 17.764], [1.177, 3.35, 21.556], [2.924, 8.64, 23.5], [6.428, 6.2, 23.559], [8.18, 2.095, 23.134], [6.428, 4.761, 22.036], [8.151, 3.427, 19.257], [4.679, 8.6, 21.549], [6.5, 0.038, 17.239], [7.421, 8.182, 18.186], [6.76, 6.524, 14.46], [9.247, 9.889, 16.883], [9.884, 9.755, 19.717], [6.343, 6.556, 16.466], [8.18, 7.347, 23.132], [7.938, 7.1, 12.977], [9.924, 3.387, 23.51], [6.319, 1.934, 16.344], [1.228, 8.857, 19.536], [1.174, 7.348, 23.133], [4.713, 8.115, 18.134], [9.925, 6.196, 23.561], [9.928, 10.009, 22.034], [9.928, 0.944, 23.561], [1.176, 5.876, 21.745], [4.576, 10.305, 18.96], [8.163, 4.967, 18.019], [2.527, 7.929, 16.342], [6.754, 6.223, 18.373], [2.928, 3.39, 23.512], [1.177, 2.094, 23.138], [4.864, 5.5, 18.395], [1.092, 9.36, 13.384], [5.327, 3.627, 15.748], [3.024, 5.19, 12.506], [9.272, 8.612, 15.694], [4.195, 2.471, 13.909], [7.615, 8.398, 15.252], [2.545, 9.369, 14.364], [1.019, 4.168, 12.863], [5.289, 6.031, 13.04], [6.093, 8.537, 11.219], [5.079, 3.441, 12.733], [7.742, 7.916, 11.517], [1.3, 0.668, 15.742], [0.288, 5.622, 16.17], [9.9, 4.114, 16.161], [10.115, 9.118, 14.211], [2.415, 9.803, 16.239], [9.79, 3.309, 13.746], [1.094, 5.703, 14.571], [2.976, 3.402, 14.848], [4.239, 1.648, 19.13], [3.235, 7.05, 14.234], [3.374, 3.545, 17.583]]}, "run_times": ["melt and quench of 2 cells with the learned potential PET-MAD, 64 runs (168 atoms): 2,076 to 5,942 s each on 4 vCPUs (AMD EPYC, Intel Xeon).", "r²SCAN relaxation, 127 runs (168 atoms): 163 to 1,431 s each on 16 vCPUs (AMD EPYC, Intel Xeon).", "HSE06 single point, 4 runs (168 atoms): 518 to 877 s each on 16 vCPUs (AMD EPYC, Intel Xeon)."]}